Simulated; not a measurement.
{"formula": "SrB2S4", "space_group": "R-3", "property": "large polarons", "method": {"name": "r²SCAN, by Fröhlich's model and Feynman's solution of it, from the band masses, the Born charges and the vibrations at Γ", "program": "dft", "known_error": "In our tests on six simple semiconductors and halides, the electrons' coupling lay within 20% of the value that follows from measurements in five (listed by Devreese, arXiv:cond-mat/0004497) and was half of it in CuCl (whose measured phonon we took from memory), and holes, edges of d or f bands and compounds of Pb, Bi or Po weren't tested."}, "notes": ["Masses are in electron masses, at the polar phonons' energy from each band edge, and α is the Fröhlich coupling. The model leaves out short-range forces, which can trap a carrier whatever its α.", "Here k is in the reciprocal vectors of the cell that is given.", "The remaining notes are on the crystal's structure and ground state.", "A real form can lie above another if it is made at high pressure or temperature. DFT can also misrank two forms, as r²SCAN puts rutile above anatase, and hcp Co above bcc.", "The gap in r²SCAN is typically 20 to 30% too narrow, by our tests."], "structure": {"cell": {"a": 8.687, "c": 21.778}, "sites": [["Sr", "3a", 0, 0, 0], ["Sr", "6c", 0, 0, 0.1937], ["B", "18f", 0.0333, 0.2159, 0.5816], ["S", "18f", 0.0353, 0.2305, 0.4146], ["S", "18f", 0.0437, 0.28, 0.9072]], "relaxed_in": "r²SCAN", "starting_structure": "a measured one from the Crystallography Open Database"}, "values": {"electron_frohlich_coupling": 4.46, "electron_polaron_binding_meV": 111, "electron_polaron_mass_m_e": null, "hole_frohlich_coupling": null, "hole_polaron_binding_meV": null, "hole_polaron_mass_m_e": null, "mean_longitudinal_polar_phonon_meV": 23}, "ground_state": {"method": "r²SCAN", "program": "dft", "energy_above_hull_meV_per_atom": 13, "magnetic_order": "none"}, "notes_on_the_results": {"notes": ["ε∞ is 4.20 and ε₀ is 8.89, and 1/ε∞ − 1/ε₀, as a mean over directions, is 0.125. The longitudinal polar modes that screen most lie between 13 and 110 meV. One mean stands for them only roughly.", "Electrons, at the zone-boundary point k = (0, 0.5, 1): the conductivity mass is 1.4, and α uses ⟨√m⟩² = 1.9. Summed over the polar modes, α is 4.46, and with a mean phonon of 23 meV the length √(ħ/2mω) is 9.3 Å. The polaron is bound by 111 meV, and its mass is 6.2. With the band's anisotropy, the coupling adds to the polaron's mass, to first order, as α = 6.24 would in a round band. By direction and band, the masses run from about 0.55 to 5.8 or more, so one mass stands for them only roughly. The polaron's mass counts as no value, since at so strong a coupling it rises steeply with any error in α, and the carrier may trap itself.", "Holes, at the zone-boundary point k = (0, 0.5, 1): the conductivity mass is 2.4, and α uses ⟨√m⟩² = 2.8. Summed over the polar modes, α is 5.34, and with a mean phonon of 24 meV the length √(ħ/2mω) is 7.5 Å. The polaron is bound by 137 meV, and its mass is 20. With the band's anisotropy, the coupling adds to the polaron's mass, to first order, as α = 7.13 would in a round band. By direction and band, the masses run from about 1.0 to 21 or more, so one mass stands for them only roughly. The polaron's mass is unsure, since at so strong a coupling it rises steeply with any error in α, and the carrier may trap itself. None of these numbers for the holes counts as a value, since in some directions their band turns back short of the energy at which its mass is fitted, so that the fitted masses jump from one direction to the next.", "Each band within 0.12 eV of an edge is calculated out to 0.4 Å⁻¹ from it, and interpolated smoothly between the calculated directions. The conductivity mass is from the carriers' mean squared speed in those bands, by Boltzmann's weights. Their kT is set to two fifths of the phonons' energy, so that a parabolic band's current would be carried at that energy.", "For the coupling and the range of masses, a band is taken as a parabola in each direction, which understates α and the polaron's mass where it flattens further out. Where it doesn't reach the phonons' energy, the parabola is fitted where it comes nearest to that, and is rough. In the coupling, a split-off band counts by its Boltzmann factor at 300 K, or is left out if it's over 0.04 eV away and flat in some direction. A polaron's mass is the conductivity mass times the factor that Feynman's whole solution gives for the ellipsoid that best fits its band.", "The remaining notes are on the crystal's structure and ground state.", "The crystal lies 13 meV per atom above another structure of this formula, a measured one (COD 4027828) in space group P2_1/c."]}, "run_times": {"this_property": ["r²SCAN DFPT Γ-point phonons, permittivity and Born charges with their ground state (21 atoms, 3×3×3 k-mesh, further k-points of its own for the field's response): 24 s on 16 vCPUs (AMD EPYC).", "r²SCAN single point with band energies (21 atoms, 3×3×3 k-mesh, bands at 189 k-points): 18 s on 16 vCPUs (AMD EPYC).", "Together these used 11 vCPU-minutes."]}}